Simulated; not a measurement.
{"formula": "K6IrF12", "space_group": "R-3", "property": "relaxed structure and formation energy", "method": {"name": "r²SCAN", "program": "dft", "known_error": "On oxides and halides in our tests, it missed measured formation enthalpies by 0.07 eV per atom and volumes by 1% on average. Its competing phases and elements may have used any of our builds. Put on one zero, their energies agreed within 0.13 meV per atom in nine of ten, but about one magnetic run in fifty ended in another state."}, "notes": ["The hull is built from a list of measured and predicted phases of these elements, in the same method. Most of those were relaxed by a learned potential and then loosely by DFT, which in a few left the potential's cell as it was.", "In our tests the cohesive energies of 22 transition metals missed by 0.4 eV per atom on average, and a compound carries its elements' errors in proportion.", "The states at the Fermi level are averaged over about 0.1 eV.", "A label such as F1 counts that element's sites, in the structure's order.", "The formation energy is relative to bcc K, fcc Ir and F₂ molecules.", "Our list of phases has no other structure of this formula, so none was compared.", "Without a U, r²SCAN can turn an insulating oxide or halide with moments into a metal.", "The calculation leaves out spin–orbit coupling, which is strong on Ir, and can change or remove the moments, and with them the order and any gap.", "r²SCAN can give a metal moments that are too large, or that the real one lacks, and can choose the wrong order."], "caution": "Some of these results are doubtful; see the notes after them.", "structure": {"cell": {"a": 11.406, "c": 10.567}, "sites": [["K", "18f", 0.03, 0.2378, 0.6378], ["Ir", "3a", 0, 0, 0], ["F", "18f", 0.0255, 0.1488, 0.9009], ["F", "18f", 0.0255, 0.229, 0.3937]], "relaxed_in": "r²SCAN", "before_relaxation": {"source": "a calculated one from the Alexandria database", "space_group": "R-3", "cell": {"a": 11.577, "c": 10.827}, "sites": [["K", "18f", 0.0253, 0.2345, 0.6376], ["Ir", "3a", 0, 0, 0], ["F", "18f", 0.0205, 0.1451, 0.8991], ["F", "18f", 0.0209, 0.2274, 0.3964]]}}, "values": {"formation_energy_eV_per_atom": -2.388, "energy_above_hull_meV_per_atom": 68, "cohesive_energy_eV_per_atom": 3.59, "band_gap_eV": 0.0, "states_at_fermi_level_per_eV_per_atom": 0.79, "unenhanced_sommerfeld_coefficient_mJ_per_K2_per_mol_of_atoms": 1.87, "density_g_per_cm3": 2.74, "volume_Å3_per_atom": 20.88, "magnetic_order": "ferromagnetic", "kind_of_order_is_decided_in_this_method": true, "net_moment_μB_per_formula_unit": 3.0, "dimensions_of_bonding": 3, "is_polar": false, "nearest_neighbours_Å": {"Ir–F": 1.89, "K–F": 2.51}, "neighbours": {"K": "7 F (4 at 2.51 to 2.58 and 3 at 2.95 to 3.46 Å)", "Ir": "6 F at 1.89 Å [IrF₆ octahedron]", "F1": "1 Ir at 1.89 Å and 3 K (1 at 2.95, 1 at 3.11 and 1 at 3.46 Å)", "F2": "4 K (2 at 2.51, 1 at 2.57 and 1 at 2.58 Å)"}, "shortest_distances_of_other_pairs_Å": {"K–K": 3.88}, "lowest_mixture_of_other_formulas": [{"formula": "KF", "space_group": "Fm-3m", "share_of_atoms": 0.421, "formation_energy_eV_per_atom": -2.929, "structure_is_from": "the Materials Project"}, {"formula": "KIrF6", "space_group": "R-3", "share_of_atoms": 0.421, "formation_energy_eV_per_atom": -2.138, "structure_is_by_analogy": true}, {"formula": "KF2", "space_group": "I4/mmm", "share_of_atoms": 0.158, "formation_energy_eV_per_atom": -2.048, "structure_is_from": "our own calculations"}], "energy_above_that_mixture_meV_per_atom": 68}, "notes_on_the_results": {"notes": ["DFT reaches this structure both by itself and after a learned potential has taken the relaxation's first steps. No distortion of lower symmetry was looked for, except any that an order of spins or orbitals brings, so the crystal may be unstable against one.", "The Ir ions lie on a symmetry axis and, by a rough count from the net moment, may have their d level partly filled. Uniform strains that split it led to no clearly lower state, but no run started from a Jahn–Teller distortion that alternates from ion to ion. So r²SCAN could have missed a gap that needs such a distortion, or an order of the orbitals or charges.", "Any gap is under 0.05 eV. Its Fermi level lies less than 0.1 eV below a gap of about 0.4 eV, with 1 hole between them for every 19 atoms.", "Its bands and formation energy have no values with spin–orbit coupling, since the further runs for that didn't find the crystal's magnetic state again. Those runs have no gap, with the coupling or without it."]}, "run_times": {"relaxation_and_ground_state": ["The learned potential PET-MAD, first guess at the structure, which DFT may not use (19 atoms): 13 s on 4 vCPUs (Intel Xeon).", "r²SCAN single point, 3 runs (19 atoms): from 20 s (54 k-points, light settings) to 32 s (3×3×3 k-mesh, spin-polarised) on 4 vCPUs (Intel Xeon), summing to 81 s.", "r²SCAN single point, 10 runs (spin-polarised): from 5 s (19 atoms, 4×4×4 k-mesh, light settings) to 92 s (38 atoms, 5×5×5 k-mesh) on 16 vCPUs, summing to 6.9 min.", "r²SCAN relaxation, 2 runs (19 atoms, spin-polarised): 28 s (54 k-points, 5 steps) and 55 s (5×5×5 k-mesh, 7 steps) on 16 vCPUs (Intel Xeon).", "r²SCAN single point with band energies, 3 runs (19 atoms, 250 k-points, spin-polarised): from 24 s (bands at 108 k-points) to 77 s (bands at 55 k-points) on 16 vCPUs, summing to 2.1 min.", "r²SCAN single point with density of states (19 atoms, 54 k-points, 432-point k-mesh for the density of states, spin-polarised): 13 s on 16 vCPUs (AMD EPYC).", "r²SCAN+SOC single point with density of states (19 atoms, 54 k-points, 432-point k-mesh for the density of states): 3.8 min on 16 vCPUs (Intel Xeon).", "Together these used 3.9 vCPU-hours."]}}